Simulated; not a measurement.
{"fragment": "SiBrCl3", "formula": "SiBrCl3", "face": "tetragonal WSi₂(112)", "about": "Part of a network of reactions for the thermal atomic layer deposition of WSi2 on itself. The slab was cut from the crystal at rev-vdW-DF2's lattice (a = 3.226, c = 7.858 Å), and is 8.4 Å thick, with its lowest 57% of atoms held and Si outermost. In rev-vdW-DF2 it had the lowest surface energy of 19 endings of 9 low-index faces that aren't polar, each in its smallest cell, at chemical potentials midway between those of the film's equilibria with its two neighbouring solids. In rev-vdW-DF2's tests of this slab with Cl, CO and an adatom, a finer k-mesh than the energies' moved an energy of adsorption by up to 0.005 eV (0.3%), a wider cell (where the site was the same) by 0.04 eV (2.4%), and more held layers by 0.09 eV (5.5%), where the percentages are of those energies' mean size. Its outer atoms shift off their symmetric places, in patterns that lie within 0.02 eV a cell of one another. The film is taken to be this form of the crystal, though it may grow in another, or be amorphous.", "method": "Plane-wave PAW DFT. rev-vdW-DF2 made the structures and vibrations, from starts that learned potentials proposed, and r²SCAN+rVV10, optB88-vdW and RPBE are single points on those structures. optB88-vdW is close kin to rev-vdW-DF2, so their agreement shows little, and RPBE has no dispersion, so it binds large fragments too weakly. A star marks what is adsorbed. Each fragment is alone in its cell on a clean face, where a film that grows is crowded and rough. Energies are electronic, with no zero-point energy unless they say so. The slab is W24Si60, with its lowest 48 atoms held, in a cell of 1.24 nm² by 27.5 Å, with a dipole correction. Its k-mesh is 2×2 shifted for structures and 3×3 for energies, which are extrapolated from a Gaussian smearing of 0.2 eV. Each energy had a search for lower electronic states. rev-vdW-DF2's also tested for a magnet, and the other methods have spin only where it found one. Free molecules and solids were relaxed in rev-vdW-DF2 too, in cells and meshes of their own, and each method has one cutoff for them and the slab. Atoms count as bonded within 1.22 times the sum of their covalent radii plus 0.1 Å, and hollows of different stacking aren't told apart. Wavenumbers are with the slab held still, so by the reduced mass the stretch of a bond to one of its atoms is too low, by up to about half where that atom is much the lighter.", "search": "The learned potential PET-MAD relaxed 112 starts, which were made by bringing the free molecule down onto the face, so a form that lies behind a barrier isn't among them. It then tried 96 changes to the lowest. Another learned potential relaxed 144 more starts. DFT relaxed 5 of the proposed structures.", "known_errors": ["Against 9 binding energies of H, O and small molecules on Ru, Rh and Ir, derived from measurements, the mean absolute error was 0.33 eV (29% of the mean size) in rev-vdW-DF2, 0.49 (43%) in r²SCAN+rVV10, 0.33 (29%) in optB88-vdW and 0.29 (25%) in RPBE. In rev-vdW-DF2, all of them were too strong. RPBE's error is mostly that of NH₃ and two alkanes, which it binds too weakly or not at all. In rev-vdW-DF2, 7 differences between them of over 0.2 eV (0.61 on average) were 25% off, and 100% had the right sign. So rev-vdW-DF2 missed our pass mark (0.2 eV and 25%, with differences under 50% off and 85% right in sign). Trends between faces are barely tested. No measured case had a halogen, a precursor or a large ligand, or was on Mo or a compound.", "A random 75 early fragments were searched again, about three times as hard and from another seed. In rev-vdW-DF2 that found a state over 0.1 eV lower (3% of a mean formation energy) in 6 of them, by at most 0.8 eV. The larger ones among them had had about 50 to 65 starts on PET-MAD, where later ones have 112."], "adsorption_energy_eV": {"reaction": "SiBrCl3(g) → SiBrCl3*", "rev-vdW-DF2": -0.45, "r²SCAN+rVV10": -0.46, "optB88-vdW": -0.56, "RPBE": 0.24, "range": "0.80 eV, 187% of their mean size (0.11 eV without RPBE)", "signs": "differ, but only by RPBE's"}, "formation_energy_eV": {"reaction": "3 HCl(g) + SiH4(g) + HBr(g) → SiBrCl3* + 4 H2(g)", "rev-vdW-DF2": -3.56, "r²SCAN+rVV10": -3.73, "optB88-vdW": -3.77, "RPBE": -2.47, "range": "1.30 eV, 38% of their mean size (0.21 eV without RPBE)", "signs": "agree"}, "desorption": {"about": "Whole, by detailed balance with an ideal gas, assuming that every collision sticks with no barrier, on 15 sites a nm². It may react sooner. The adsorbate's atoms vibrate harmonically on a rigid slab, with imaginary modes and those under 50 cm⁻¹ raised to that, which understates the entropy of what is loosely bound.", "°C": [200, 300, 400], "rev-vdW-DF2_zero_point_change_on_adsorbing_eV": 0.02, "free_energy_of_adsorption_at_10_Pa_eV": {"rev-vdW-DF2": [0.81, 1.06, 1.3], "r²SCAN+rVV10": [0.8, 1.04, 1.29], "optB88-vdW": [0.7, 0.95, 1.19]}, "log10_rate_constant_per_s": {"rev-vdW-DF2": [12.4, 13.0, 13.4], "r²SCAN+rVV10": [12.2, 12.9, 13.3], "optB88-vdW": [11.2, 12.0, 12.6], "range": [1.2, 1.0, 0.8]}, "unbound_at_this_structure_or_too_weakly_bound_for_a_rate_in": ["RPBE"]}, "in_rev-vdW-DF2": {"bonded": "no bond to the slab", "bonds_to_the_slab_Å": "none, and the nearest contact is 3.63 Å", "own_bonds_Å": {"Cl1–Si2": 2.04, "Si2–Cl3": 2.04, "Si2–Cl4": 2.04, "Si2–Br5": 2.21}, "bader_charge_e": -0.04, "bader_charges_e": {"Cl1": -0.71, "Si2": 2.77, "Cl3": -0.72, "Cl4": -0.73, "Br5": -0.64}, "work_function_eV": {"clean": 4.63, "with_it": 4.56}, "largest_move_of_a_slab_atom_Å": 0.03, "wavenumbers_cm-1": "6 14 17 30 32 34 121 123 175 189 191 341 514 570 585", "structure_Å": "Cl1 0.00 0.00 5.80; Si2 0.17 -0.17 3.78; Cl3 1.40 -1.74 3.34; Cl4 0.98 1.54 3.02; Br5 -1.82 -0.50 2.88"}, "run_times": ["a search for a fragment's poses with the learned potential PET-MAD (89 atoms): 633 s on 16 vCPUs (Intel Xeon).", "relaxations with a learned potential, and not DFT (89 atoms): 14 s on one shared H100.", "rev-vdW-DF2 relaxation of a slab, 6 runs (84 to 89 atoms): 26 to 2,196 s each on 16 vCPUs (AMD EPYC, Intel Xeon).", "rev-vdW-DF2 single point on a slab, with a search for lower electronic states, 3 runs (84 to 89 atoms): 15 to 298 s each on 16 vCPUs (AMD EPYC).", "r²SCAN+rVV10 single point on a slab, with a search for lower electronic states, 2 runs (84 to 89 atoms): 90 to 115 s each on 16 vCPUs (AMD EPYC).", "optB88-vdW single point on a slab, with a search for lower electronic states, 2 runs (84 to 89 atoms): 30 to 160 s each on 16 vCPUs (AMD EPYC, Intel Xeon).", "RPBE single point on a slab, with a search for lower electronic states, 2 runs (84 to 89 atoms): 25 to 39 s each on 16 vCPUs (AMD EPYC, Intel Xeon).", "rev-vdW-DF2 force constants of an adsorbate by finite differences in the DFT code (89 atoms): 725 s on 16 vCPUs (Intel Xeon)."]}